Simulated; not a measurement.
{"formula": "Ba3NCl3", "space_group": "C2/m", "property": "relaxed structure and formation energy", "method": {"name": "r²SCAN+rVV10", "program": "dft"}, "notes": ["A learned potential took the relaxation's first steps, and DFT finished it. No distortion of lower symmetry was looked for, except any that an order of spins or orbitals brings, so the crystal may be unstable against one.", "The hull is built from a list of measured and predicted phases of these elements, in the same method. Most of those were relaxed by a learned potential and then loosely by DFT, which in a few left the potential's cell as it was.", "A label such as Ba1 counts that element's sites, in the structure's order.", "The formation energy is relative to bcc Ba, N₂ molecules and Cl₂ molecules.", "Our list of phases has no other structure of this formula, so none was compared.", "The gap in r²SCAN+rVV10 is typically 20 to 30% too narrow, by our tests."], "structure": {"cell": {"a": 8.754, "b": 13.369, "c": 7.772, "beta": 100.71}, "sites": [["Ba", "4i", 0.1041, 0, 0.3163], ["Ba", "8j", 0.1962, 0.3539, 0.226], ["N", "4i", 0.1806, 0, 0.6468], ["Cl", "4g", 0, 0.1669, 0], ["Cl", "4h", 0, 0.2512, 0.5], ["Cl", "4i", 0.391, 0, 0.1411]], "relaxed_in": "r²SCAN+rVV10", "before_relaxation": {"source": "a calculated one from the Alexandria database", "space_group": "C2/m", "cell": {"a": 8.907, "b": 13.902, "c": 7.886, "beta": 100.67}, "sites": [["Ba", "4i", 0.0999, 0, 0.3106], ["Ba", "8j", 0.1921, 0.3572, 0.2315], ["N", "4i", 0.1807, 0, 0.6407], ["Cl", "4g", 0, 0.1709, 0], ["Cl", "4h", 0, 0.2541, 0.5], ["Cl", "4i", 0.3913, 0, 0.1411]]}}, "values": {"formation_energy_eV_per_atom": -2.193, "energy_above_hull_meV_per_atom": 56, "cohesive_energy_eV_per_atom": 4.39, "band_gap_eV": 1.92, "gap_is_direct": false, "least_direct_gap_eV": 2.02, "density_g_per_cm3": 3.96, "volume_Å3_per_atom": 31.92, "magnetic_order": "none", "dimensions_of_bonding": 3, "is_polar": false, "nearest_neighbours_Å": {"Ba–N": 2.36, "Ba–Cl": 3.07}, "neighbours": {"Ba1": "2 N at 2.53 and 2.56 Å (88° apart), 5 Cl (1 at 3.07, 2 at 3.32 and 2 at 3.83 Å) and 1 Ba at 3.66 Å", "Ba2": "1 N at 2.36 Å and 6 Cl at 3.28 to 3.46 Å", "N": "4 Ba (2 at 2.36, 1 at 2.53 and 1 at 2.56 Å)", "Cl1": "6 Ba (2 at 3.32, 2 at 3.34 and 2 at 3.46 Å)", "Cl2": "6 Ba (2 at 3.28, 2 at 3.39 and 2 at 3.83 Å)", "Cl3": "5 Ba (1 at 3.07, 2 at 3.28 and 2 at 3.42 Å)"}, "lowest_mixture_of_other_formulas": [{"formula": "Ba2NCl", "space_group": "R-3m", "share_of_atoms": 0.571, "formation_energy_eV_per_atom": -1.664, "structure_is_from": "the Materials Project"}, {"formula": "BaCl2", "space_group": "Pnma", "share_of_atoms": 0.429, "formation_energy_eV_per_atom": -3.03, "structure_is_from": "the Materials Project"}], "energy_above_that_mixture_meV_per_atom": 56}, "notes_on_the_results": {"notes": ["Through its 2 N and 5 Cl, Ba1 shares faces with 3 Ba, edges with 7 Ba, and corners with 6 Ba. Through its 1 N and 6 Cl, Ba2 shares faces with 3 Ba, edges with 8 Ba, and corners with 6 Ba.", "The relaxed crystal is itself among the listed phases, one from Alexandria.", "No moments survive from a start with parallel spins.", "The band gap is indirect, from the zone-boundary point k = (0, 1, 0.5) to Γ. The least direct gap lies at Γ. Here k is in the reciprocal axes of the conventional cell."], "on_the_method": {"known_error": "On compounds with a large volume per atom in our tests, it missed measured formation enthalpies by 0.06 eV per atom and volumes by 1.7% on average. Its competing phases and elements may have used any of our builds. Put on one zero, their energies agreed within 0.13 meV per atom in nine of ten, but about one magnetic run in fifty ended in another state."}}, "run_times": {"relaxation_and_ground_state": ["The learned potential PET-MAD, first guess at the structure, which DFT may not use (14 atoms): 13 s on 4 vCPUs (AMD EPYC).", "r²SCAN+rVV10 single point, 2 runs (14 atoms): 9 s (3×3×3 k-mesh, spin-polarised) and 10 s (96 k-points) on 16 vCPUs (Intel Xeon).", "r²SCAN+rVV10 relaxation (14 atoms, 3×3×3 k-mesh, 6 steps): 12 s on 16 vCPUs (Intel Xeon).", "r²SCAN+rVV10 single point with band energies (14 atoms, 3×3×3 k-mesh, bands at 44 k-points): 11 s on 16 vCPUs (Intel Xeon).", "r²SCAN+rVV10 single point with band energies (14 atoms, 3×3×3 k-mesh, bands at 10 k-points): 18 s on 4 vCPUs (Intel Xeon).", "Together these used 13 vCPU-minutes."]}}